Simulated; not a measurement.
{"material": "amorphous SiO₂/largely crystalline HfO₂ with an oxide layer of 50% C and 50% Gd", "family": "dipole layers between amorphous silica and largely crystalline hafnia", "design": {"dopant": "Gd", "codopant": "C", "share": 50}, "added_cations_1e14_per_cm2": {"C": 3.63, "Gd": 3.63}, "method": "Learned potentials made this structure. NEP89 quenched the two films, and PET-MAD relaxed them, and then, with every mass set to 25 u, melted the middle of the stack at 5000 K, held it at 3200 K for 4.5 ps, cooled it to 1400 K in 9 ps and then to 100 K, and relaxed it. r²SCAN in VASP at 420 eV (PAW, Γ point, dipole correction) then relaxed it for up to 12 steps, towards 0.12 eV/Å. Atoms tagged 0 stayed where the potentials put them, and those tagged 2 moved as one body. A threshold shift is the vacuum step of a blank, which is the same stack with a layer of HfO₂, less this stack's. The learned potential is poor for open 4f shells, so it melted Y in place of Gd, and only the DFT relaxation tells the two apart. There Gd is trivalent, with its 4f electrons held in the core, so their levels are left out of the gap. In trials with C alone, no chain of bonds joined the silica to the hafnia in 12 of 16 cells. The shift of such a cell is that of two separate faces with the oxide between them, and not of a bonded gate stack. About half of the carbon was free CO₂. Our DFT code has no PAW file of Eu, Gd or Yb with 4f in the core, so VASP calculated these cells. The undoped ones are our DFT code's.", "check_against_measurements": "This method missed its check: for six elements, differences between mean shifts were 0.32 V off, where 0.25 was allowed and predicting no change gives 0.44. That supports a large change's direction, and not its size. The other quantities are unchecked. No measured shift was compared for C. Measured with Gd alone, in other stacks: about −0.35 V from a cap of unknown dose, though +0.11 V without the gate's silicon overlayer (Caraveo-Frescas et al., Applied Physics Letters, 2012).", "limits": "There is no silicon channel, gate metal or fixed charge, and the layer was put at the interface by hand. The potentials have no explicit long-range electrostatics. PET-MAD's energies favour large dipoles more than r²SCAN's do, so it probably exaggerates differences between layers. The slab's free faces can set its gap. The melt's height is fixed by an assumed volume for each oxide, which the added thickness mostly repeats.", "note": "This is one small glass. Its step scatters from glass to glass by 0.6 to 1.2 V, depending on the layer, so only the mean of many is a prediction. A state's shares are of its weight inside VASP's PAW spheres, and another division would give other shares.", "zero_of_the_shifts": "The blank only adds HfO₂ to HfO₂, which should shift nothing, yet its vacuum step lies 0.26 ± 0.05 V from that of the stack with no layer, for an unknown cause. So the zero of these shifts is unsure by about that much, and those from the blank were mostly more negative than the measured ones.", "threshold_shift_of_all_cells_V": {"mean": -0.53, "standard_error": 0.09, "cells": 125, "mean_from_the_stack_with_no_layer": -0.276}, "r2SCAN": {"vacuum_step_hafnia_less_silica_eV": -1.381, "slab_gap_eV": 3.296, "highest_filled_state_shares": {"O": 0.94, "Si": 0.0, "Hf": 0.02, "Gd": 0.03, "C": 0.0}, "lowest_empty_state_shares": {"O": 0.15, "Si": 0.0, "Hf": 0.85, "Gd": 0.0, "C": 0.0}, "threshold_shift_V": -0.294, "largest_force_left_eV_per_angstrom": 0.665, "dopants": {"C": {"effective_coordination_number": 2.47, "oxygen_bond_angstrom": 1.229, "share_of_its_oxygens_on_Si": 0.0, "share_of_its_oxygens_on_Hf": 0.2}, "Gd": {"effective_coordination_number": 5.16, "oxygen_bond_angstrom": 2.293, "share_of_its_oxygens_on_Si": 0.33, "share_of_its_oxygens_on_Hf": 0.43}}, "Si_O_Si_bridges": 46, "oxygens_on_one_Si": 4, "O_O_bonds": 0}, "structure_from_the_learned_potentials": {"cell_angstrom": [10.5, 10.5, 30.0], "elements": "O O O Si O O O Si Si Si O O O O Si O O O O O O O O O O Si Si O O O Si Si O Si O O Si O O O Si Si Si O Si O O Si O O O O O O O O Si O Si O O Si Si O Si O Si Si O Si O O O Hf O O Hf O O Hf O O O Hf O O Hf Hf Hf O O Hf Hf O O O Hf Hf O O O O O O O Hf O Hf Hf Hf O O O O O O O Hf O O Hf O O Hf O Hf O O O Hf Hf O Hf O O O O O O O O Hf Hf O O O O Gd O O C O C O O O O O C O Gd O Gd O C Gd", "tags": "1001110110101101100000101001101011100010000010100111001000101100001101112212211111121222211122112122221221111212122211112211211111112121122221211111111111111111111111", "positions_angstrom": [[8.095, 10.014, 12.23], [8.244, 7.063, 5.239], [1.873, 1.411, 7.058], [3.875, 4.742, 12.344], [10.447, 5.442, 12.168], [2.11, 6.107, 10.252], [1.326, 9.439, 7.327], [6.969, 6.192, 10.717], [9.794, 2.716, 9.662], [7.905, 9.722, 8.534], [7.115, 2.208, 12.425], [9.821, 8.393, 6.517], [7.892, 7.394, 11.358], [1.46, 2.45, 13.074], [4.308, 3.884, 6.447], [1.384, 10.465, 11.974], [5.901, 2.866, 9.973], [9.495, 9.501, 8.864], [7.973, 9.884, 5.324], [5.726, 4.216, 5.724], [7.394, 2.097, 5.591], [3.8, 10.243, 7.552], [9.689, 1.38, 12.822], [7.485, 3.846, 7.64], [7.356, 5.962, 9.192], [7.238, 3.66, 6.028], [0.405, 1.994, 6.807], [0.442, 2.173, 10.66], [7.117, 4.691, 11.399], [1.698, 5.361, 7.794], [4.774, 7.616, 11.831], [2.68, 9.256, 8.175], [3.879, 4.166, 10.758], [2.025, 9.121, 11.312], [8.353, 2.295, 10.289], [7.784, 0.582, 7.654], [1.443, 4.853, 6.264], [3.001, 4.612, 5.753], [4.525, 3.698, 13.33], [8.394, 4.509, 5.249], [8.338, 4.94, 8.498], [3.43, 1.327, 7.448], [1.965, 6.646, 8.733], [0.536, 7.417, 8.79], [7.281, 8.912, 11.405], [4.382, 4.26, 8.051], [9.496, 4.312, 9.458], [0.031, 8.687, 7.92], [7.431, 8.528, 7.496], [2.232, 9.511, 9.737], [3.525, 8.619, 11.735], [5.919, 8.717, 12.358], [0.649, 3.451, 6.171], [0.347, 5.81, 5.46], [7.069, 9.563, 9.918], [4.195, 2.248, 6.36], [9.213, 5.822, 5.775], [9.158, 5.789, 7.402], [7.109, 3.072, 11.008], [9.852, 1.128, 5.927], [4.548, 6.254, 12.657], [0.686, 1.447, 12.124], [8.248, 0.815, 6.1], [3.086, 7.684, 8.114], [8.273, 8.459, 6.08], [10.147, 2.132, 8.203], [1.272, 6.176, 11.68], [4.433, 3.341, 9.448], [3.798, 1.894, 8.92], [8.149, 0.968, 12.975], [1.132, 7.835, 11.819], [5.516, 6.953, 10.533], [9.25, 1.097, 22.485], [5.326, 9.934, 23.186], [7.917, 2.828, 19.726], [4.052, 2.791, 24.384], [5.525, 6.254, 22.873], [9.81, 9.886, 20.443], [9.6, 8.008, 22.092], [3.94, 4.235, 20.244], [2.539, 6.561, 15.762], [10.135, 5.971, 20.84], [3.857, 8.225, 14.843], [2.945, 7.817, 24.13], [4.834, 6.144, 20.622], [1.158, 4.467, 22.69], [5.419, 2.721, 22.843], [7.879, 1.054, 24.022], [0.488, 6.463, 22.673], [5.613, 9.838, 16.827], [8.965, 3.421, 14.92], [5.98, 9.594, 18.739], [2.705, 4.47, 23.993], [3.506, 9.772, 24.578], [9.06, 3.97, 22.261], [7.307, 7.106, 21.801], [0.087, 2.665, 22.95], [3.675, 0.854, 20.442], [6.125, 8.202, 23.675], [6.974, 6.042, 24.371], [3.912, 4.374, 22.348], [6.44, 4.44, 22.466], [4.84, 7.888, 18.779], [8.839, 9.575, 23.984], [1.251, 8.412, 23.22], [3.994, 0.928, 16.619], [2.591, 10.117, 17.043], [3.565, 7.972, 20.37], [9.208, 4.228, 20.237], [8.1, 7.676, 23.545], [7.41, 0.556, 18.934], [9.248, 2.724, 24.503], [5.03, 9.657, 20.763], [1.574, 2.8, 24.556], [1.676, 6.225, 24.434], [1.229, 0.808, 23.015], [2.553, 4.763, 18.907], [8.786, 7.513, 20.206], [0.044, 4.485, 18.734], [7.917, 5.716, 19.556], [10.337, 9.904, 22.422], [3.979, 7.844, 22.472], [2.389, 9.805, 20.322], [6.235, 2.394, 18.667], [6.263, 0.111, 24.761], [6.117, 6.289, 18.83], [5.451, 4.316, 18.867], [2.586, 2.444, 19.929], [10.24, 7.64, 18.793], [1.134, 6.189, 19.341], [1.387, 2.936, 18.221], [4.718, 0.89, 18.71], [8.012, 4.368, 23.869], [5.735, 2.374, 16.776], [6.542, 0.993, 22.457], [2.038, 6.665, 21.115], [10.402, 2.541, 20.702], [6.773, 2.806, 24.352], [9.404, 6.1, 23.881], [3.929, 0.995, 22.508], [4.13, 6.082, 24.392], [9.253, 1.175, 19.684], [2.805, 1.19, 24.154], [5.109, 2.528, 20.683], [9.721, 8.531, 15.522], [8.714, 2.829, 17.084], [6.468, 5.128, 14.962], [1.163, 9.488, 18.447], [7.352, 8.157, 19.002], [2.786, 2.493, 16.978], [9.852, 7.398, 15.338], [4.704, 0.85, 14.759], [3.209, 7.39, 15.319], [0.242, 3.357, 16.242], [6.675, 7.362, 14.99], [0.256, 1.154, 18.396], [2.343, 7.648, 18.749], [7.488, 0.769, 14.418], [6.492, 6.23, 15.558], [10.01, 6.26, 15.168], [0.454, 4.093, 13.9], [6.315, 6.238, 16.873], [6.042, 9.607, 14.762], [2.314, 5.268, 12.676], [9.42, 3.184, 16.126], [6.068, 2.836, 14.636]]}, "structure_after_r2SCAN": {"cell_angstrom": [10.5, 10.5, 30.0], "elements": "O O O Si O O O Si Si Si O O O O Si O O O O O O O O O O Si Si O O O Si Si O Si O O Si O O O Si Si Si O Si O O Si O O O O O O O O Si O Si O O Si Si O Si O Si Si O Si O O O Hf O O Hf O O Hf O O O Hf O O Hf Hf Hf O O Hf Hf O O O Hf Hf O O O O O O O Hf O Hf Hf Hf O O O O O O O Hf O O Hf O O Hf O Hf O O O Hf Hf O Hf O O O O O O O O Hf Hf O O O O Gd O O C O C O O O O O C O Gd O Gd O C Gd", "tags": "1001110110101101100000101001101011100010000010100111001000101100001101112212211111121222211122112122221221111212122211112211211111112121122221211111111111111111111111", "positions_angstrom": [[8.058, 10.055, 12.276], [8.244, 7.063, 5.239], [1.873, 1.411, 7.058], [3.826, 4.827, 12.267], [10.396, 5.554, 12.048], [2.146, 6.163, 10.25], [1.326, 9.439, 7.327], [6.983, 6.221, 10.716], [9.789, 2.727, 9.65], [7.905, 9.722, 8.534], [7.077, 2.21, 12.374], [9.821, 8.393, 6.517], [7.874, 7.434, 11.379], [1.453, 2.5, 13.071], [4.308, 3.884, 6.447], [1.387, 10.522, 11.968], [5.883, 2.91, 9.959], [9.495, 9.501, 8.864], [7.973, 9.884, 5.324], [5.726, 4.216, 5.724], [7.394, 2.097, 5.591], [3.8, 10.243, 7.552], [9.676, 1.406, 12.803], [7.485, 3.846, 7.64], [7.393, 5.986, 9.2], [7.238, 3.66, 6.028], [0.405, 1.994, 6.807], [0.432, 2.216, 10.667], [7.121, 4.711, 11.386], [1.698, 5.361, 7.794], [4.752, 7.682, 11.734], [2.68, 9.256, 8.175], [3.82, 4.195, 10.712], [2.013, 9.198, 11.273], [8.34, 2.326, 10.264], [7.784, 0.582, 7.654], [1.443, 4.853, 6.264], [3.001, 4.612, 5.753], [4.548, 3.844, 13.248], [8.394, 4.509, 5.249], [8.338, 4.94, 8.498], [3.43, 1.327, 7.448], [1.965, 6.646, 8.733], [0.536, 7.417, 8.79], [7.278, 8.96, 11.416], [4.382, 4.26, 8.051], [9.509, 4.322, 9.446], [0.031, 8.687, 7.92], [7.431, 8.528, 7.496], [2.182, 9.579, 9.701], [3.525, 8.701, 11.611], [5.867, 8.791, 12.269], [0.649, 3.451, 6.171], [0.347, 5.81, 5.46], [7.083, 9.594, 9.921], [4.195, 2.248, 6.36], [9.213, 5.822, 5.775], [9.158, 5.789, 7.402], [7.092, 3.092, 10.987], [9.852, 1.128, 5.927], [4.448, 6.354, 12.575], [0.678, 1.49, 12.128], [8.248, 0.815, 6.1], [3.086, 7.684, 8.114], [8.273, 8.459, 6.08], [10.147, 2.132, 8.203], [1.249, 6.263, 11.626], [4.41, 3.349, 9.439], [3.798, 1.894, 8.92], [8.128, 1.034, 12.98], [1.141, 7.908, 11.799], [5.525, 6.964, 10.486], [8.56, 1.555, 22.074], [4.637, 10.391, 22.775], [7.342, 3.319, 19.194], [3.363, 3.249, 23.973], [4.836, 6.712, 22.462], [9.167, 10.34, 20.049], [8.92, 8.464, 21.697], [3.28, 4.706, 19.852], [2.016, 7.107, 15.336], [9.487, 6.428, 20.437], [3.677, 8.524, 14.512], [2.256, 8.274, 23.719], [4.146, 6.6, 20.244], [0.468, 4.925, 22.28], [4.73, 3.179, 22.432], [7.19, 1.512, 23.61], [-0.201, 6.921, 22.262], [5.074, 10.254, 16.56], [8.697, 3.674, 14.344], [5.348, 10.052, 18.476], [2.016, 4.928, 23.582], [2.817, 10.229, 24.168], [8.369, 4.422, 21.848], [6.629, 7.544, 21.387], [-0.602, 3.123, 22.539], [2.993, 1.29, 20.048], [5.436, 8.66, 23.264], [6.285, 6.499, 23.96], [3.223, 4.832, 21.937], [5.751, 4.897, 22.055], [4.204, 8.36, 18.448], [8.15, 10.033, 23.573], [0.562, 8.869, 22.81], [3.526, 1.33, 16.176], [2.107, 10.487, 16.457], [2.873, 8.432, 19.961], [8.58, 4.7, 19.84], [7.411, 8.133, 23.134], [6.757, 1.019, 18.666], [8.559, 3.182, 24.092], [4.347, 10.125, 20.438], [0.885, 3.258, 24.144], [0.987, 6.683, 24.023], [0.54, 1.266, 22.604], [1.924, 5.214, 18.481], [8.162, 7.974, 19.808], [-0.585, 4.905, 18.342], [7.303, 6.182, 19.138], [9.648, 10.362, 22.011], [3.29, 8.302, 22.061], [1.754, 10.257, 19.783], [5.555, 2.835, 18.432], [5.574, 0.569, 24.35], [5.476, 6.752, 18.518], [4.822, 4.777, 18.542], [1.95, 2.912, 19.57], [9.596, 8.063, 18.395], [0.483, 6.634, 18.927], [0.832, 3.384, 17.853], [4.045, 1.296, 18.348], [7.322, 4.825, 23.458], [5.164, 2.79, 16.534], [5.854, 1.45, 22.046], [1.368, 7.123, 20.7], [9.753, 2.996, 20.312], [6.084, 3.264, 23.94], [8.715, 6.558, 23.47], [3.24, 1.452, 22.096], [3.441, 6.54, 23.981], [8.649, 1.63, 19.286], [2.116, 1.648, 23.743], [4.441, 2.98, 20.305], [9.715, 8.918, 15.5], [8.045, 3.155, 16.43], [6.383, 5.449, 14.886], [0.574, 9.926, 17.817], [6.708, 8.613, 18.65], [2.206, 2.842, 16.609], [9.648, 7.768, 15.261], [4.522, 1.186, 14.45], [2.854, 7.819, 14.949], [-0.278, 3.686, 15.953], [6.529, 7.699, 14.858], [-0.345, 1.617, 18.009], [1.712, 8.052, 18.304], [7.481, 0.901, 14.438], [6.2, 6.586, 15.387], [9.628, 6.621, 15.035], [0.438, 4.221, 13.761], [5.612, 6.67, 16.565], [5.806, 9.928, 14.584], [2.257, 5.313, 12.611], [8.945, 3.496, 15.624], [6.124, 3.125, 14.586]]}, "run_times": ["melt and quench of 2 cells with the learned potential PET-MAD, 64 runs (166 atoms): 3,452 to 7,091 s each on 4 vCPUs (AMD EPYC).", "r²SCAN relaxation in VASP, 126 runs (166 atoms): 1,033 to 8,499 s each on 16 vCPUs (AMD EPYC, Intel Xeon).", "HSE06 single point in VASP, 4 runs (166 atoms): 1,476 to 3,916 s each on 16 vCPUs (AMD EPYC)."]}